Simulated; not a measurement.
{"formula": "InGa7O12", "space_group": "P-1", "property": "point defect", "of": {"defect": "Pr on In's site"}, "method": {"name": "HSE06 supercell at one k-point, with the atoms held where r²SCAN left them after a search in PBEsol, and corrected for its size, with the 4f electrons of Pr held in the core, as many as Pr³⁺ has", "program": "VASP 6.6.1, with our DFT code for the band gap and the permittivities, and pydefect 0.10.1 for the correction", "known_error": "This sort of defect wasn't checked systematically, but donors' levels deeper than 0.1 eV were 0.3 eV from measured ones on average, and anion vacancies' 0.5 eV; any level at which the 4f shell of Pr gains or loses an electron is missing, and so is any charge that needs one."}, "notes": ["Charges from +2 to −2 were calculated, in a supercell of 120 atoms whose images lie 9.9 Å apart. There, at one mean-value k-point, away from Γ, VASP relaxed 15 defect structures with PBEsol, and then, with r²SCAN, the best at each charge that the defect held. A relaxation stops, often at its first step in the second functional, once it is predicted to gain under 4 meV more in the first or 8 meV in the second, and that gain is counted. One that runs out of steps may have up to 50 meV left. The size correction (after Kumagai and Oba) uses a static permittivity of 9.9 to 12.3 by axis.", "An electron that might trap itself beside it wasn't sought.", "The remaining notes are on the crystal's structure and ground state.", "The gap in r²SCAN is typically 20 to 30% too narrow, by our tests."], "caution": "Some of these results are doubtful; see the notes after them.", "values": {"stable_charges": null, "transition_levels": null}, "structure": {"cell": {"a": 7.648, "b": 7.747, "c": 8.508, "alpha": 72.23, "beta": 75.52, "gamma": 67.08}, "sites": [["In", "2i", 0.0227, 0.2895, 0.2882], ["Ga", "2i", 0.0923, 0.0959, 0.7071], ["Ga", "2i", 0.1645, 0.6662, 0.0469], ["Ga", "2i", 0.2274, 0.4593, 0.4589], ["Ga", "2i", 0.2801, 0.0402, 0.0355], ["Ga", "2i", 0.3498, 0.8414, 0.4509], ["Ga", "2i", 0.4175, 0.4071, 0.7948], ["Ga", "2i", 0.4774, 0.2107, 0.2099], ["O", "2i", 0.0352, 0.3173, 0.536], ["O", "2i", 0.0561, 0.2724, 0.0384], ["O", "2i", 0.1259, 0.8711, 0.1334], ["O", "2i", 0.1369, 0.8988, 0.6093], ["O", "2i", 0.2163, 0.4606, 0.6877], ["O", "2i", 0.2259, 0.4456, 0.2201], ["O", "2i", 0.3023, 0.0197, 0.8104], ["O", "2i", 0.3021, 0.0537, 0.2687], ["O", "2i", 0.3708, 0.6182, 0.8786], ["O", "2i", 0.3724, 0.6361, 0.3702], ["O", "2i", 0.4452, 0.2248, 0.4411], ["O", "2i", 0.4649, 0.1912, 0.973]], "relaxed_in": "r²SCAN", "starting_structure": "an ordered model of a disordered alloy, made by putting other elements into a structure from the Materials Project or the Crystallography Open Database and relaxing it with the learned potential PET-OMat"}, "ground_state": {"method": "r²SCAN", "program": "our DFT code", "energy_above_hull_meV_per_atom": 7, "magnetic_order": "none"}, "notes_on_the_results": {"notes": ["VASP then ran HSE06 on two of the defect's structures and on the perfect cell, with the atoms held. Those are the states that were stable in r²SCAN or might become so, and the hybrid hasn't tested any other charge. The valence-band top is the perfect cell's highest level, moved by r²SCAN's step from its k-point to the true top, and the gap of 3.9 eV is HSE06's by our DFT code.", "Its levels in HSE06 aren't settled, since the study in r²SCAN, with self-interaction taken out, traps a hole on it, and the hybrid binds it less than that study does, and by under 0.6 eV if at all, on a structure from that study.", "Counting from the valence-band top, the study from r²SCAN's energies, in the same gap, has (+1/0) at 0.77 eV. That study's energy at a charge of +1 isn't plain r²SCAN's, whose self-interaction tends to spread a carrier. The trapped hole's energy is taken from its orbital, as calculated in the same structure without that carrier. Not all of that study's levels are settled.", "These further numbers aren't settled. By HSE06's own states, at +1 and 0, (+1/0) lies 0.33 eV above the valence-band top."]}, "run_times": {"this_property": ["Our DFT code, r²SCAN single point (40 atoms, 3×3×3 k-mesh): 18 s on 4 vCPUs (Intel Xeon 6975P-C).", "Our DFT code, HSE06 single point (40 atoms, 3×3×3 k-mesh): 2.3 min on 32 vCPUs (AMD EPYC).", "Our DFT code, r²SCAN single point with band energies (40 atoms, 48 k-points, bands at 4 k-points): 41 s on 4 vCPUs (Intel Xeon 6975P-C).", "Our DFT code, r²SCAN DFPT Γ-point phonons, permittivity and Born charges with their ground state (40 atoms, 48 k-points, further k-points of its own for the field's response): 7.9 min on 16 vCPUs (AMD EPYC).", "pydefect, finite-size charge corrections, 21 runs: 2 to 6 s each on 4 vCPUs, summing to 57 s.", "Its runs, timed or not, include those on the perfect crystal, and the semilocal search for the defect's structures."]}}